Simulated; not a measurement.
{"formula": "YBi2ScO6", "space_group": "R3", "property": "Raman spectrum", "method": {"name": "harmonic modes at Γ, from force constants, Born charges and Raman tensors by perturbation theory in r²SCAN, with Placzek's formula for a powder's areas at 532 nm and 300 K, off resonance", "program": "The DFT code, with our own scripts for the modes, their symmetries and their areas", "known_error": "In our tests on 40 insulators, half of 110 measured Raman lines were met within 1.4%, and nine in ten within 7%; the line of largest area was the one that is measured strongest in 8 of 10 crystals (whose spectra we took from memory), and no efficiency was set against a measured one."}, "notes": ["Strongest means of largest area. Widths aren't calculated, and a narrow line may stand taller.", "Only a few kinds of bond are examined in naming a mode's motion, so it may also stretch others.", "Polar modes are given at their transverse frequencies, with only the Raman area that is scattered within about 15 cm⁻¹ of those. Their longitudinal and oblique waves scatter at other frequencies, and are left out of the lines, the total and the shares.", "The vibrations are calculated without spin–orbit coupling, which can shift them with such heavy atoms.", "Stability away from Γ wasn't calculated.", "The remaining notes are on the crystal's structure and ground state.", "With spin–orbit coupling a gap in r²SCAN is usually too narrow, so it needn't be nearer the real one than the gap without."], "caution": "Some of these results are doubtful; see the notes after them.", "structure": {"cell": {"a": 5.905, "c": 14.752}, "sites": [["Y", "3a", 0, 0, 0], ["Bi", "3a", 0, 0, 0.2152], ["Bi", "3a", 0, 0, 0.7145], ["Sc", "3a", 0, 0, 0.5038], ["O", "9b", 0.0225, 0.4264, 0.7781], ["O", "9b", 0.0486, 0.7603, 0.6078]], "relaxed_in": "r²SCAN", "starting_structure": "a calculated one from the Alexandria database"}, "values": {"lines_allowed_by_symmetry": 18, "strongest_line_cm-1": 76, "strongest_line_percent_of_area": 26, "strongest_line_efficiency_1e-9_per_cm_per_sr": 920, "total_efficiency_1e-9_per_cm_per_sr": 3600, "lines": [{"frequency_cm-1": 76, "symmetry": "E", "area_percent_of_strongest": 100, "kinetic_energy_and_motion": "Bi 87%"}, {"frequency_cm-1": 110, "symmetry": "A", "area_percent_of_strongest": 3, "kinetic_energy_and_motion": "Bi 85%"}, {"frequency_cm-1": 142, "symmetry": "E", "area_percent_of_strongest": 82, "kinetic_energy_and_motion": "Bi 39%, O 29%, Y 24%"}, {"frequency_cm-1": 155, "symmetry": "A", "area_percent_of_strongest": 78, "kinetic_energy_and_motion": "O 48%, Bi 26%, Y 17%"}, {"frequency_cm-1": 216, "symmetry": "A", "area_percent_of_strongest": 5, "kinetic_energy_and_motion": "O 54%, Y 35%"}, {"frequency_cm-1": 228, "symmetry": "E", "area_percent_of_strongest": 5, "kinetic_energy_and_motion": "Y 47%, O 40%"}, {"frequency_cm-1": 244, "symmetry": "A", "area_percent_of_strongest": "<1", "kinetic_energy_and_motion": "O 94%"}, {"frequency_cm-1": 257, "symmetry": "E", "area_percent_of_strongest": 9, "kinetic_energy_and_motion": "O 94%"}, {"frequency_cm-1": 281, "symmetry": "A", "area_percent_of_strongest": 19, "kinetic_energy_and_motion": "O 43%, Sc 28%, Y 18%"}, {"frequency_cm-1": 298, "symmetry": "E", "area_percent_of_strongest": 13, "kinetic_energy_and_motion": "O 50%, Sc 45%"}, {"frequency_cm-1": 327, "symmetry": "E", "area_percent_of_strongest": 19, "kinetic_energy_and_motion": "O 82%, Sc 16%"}, {"frequency_cm-1": 333, "symmetry": "A", "area_percent_of_strongest": 11, "kinetic_energy_and_motion": "O 49%, Sc 48%; stretches Sc–O"}, {"frequency_cm-1": 371, "symmetry": "E", "area_percent_of_strongest": 3, "kinetic_energy_and_motion": "O 97%"}, {"frequency_cm-1": 440, "symmetry": "E", "area_percent_of_strongest": 8, "kinetic_energy_and_motion": "O 91%; stretches Sc–O and Y–O"}, {"frequency_cm-1": 472, "symmetry": "E", "area_percent_of_strongest": 16, "kinetic_energy_and_motion": "O 95%; stretches Y–O"}, {"frequency_cm-1": 476, "symmetry": "A", "area_percent_of_strongest": 4, "kinetic_energy_and_motion": "O 98%"}, {"frequency_cm-1": 507, "symmetry": "A", "area_percent_of_strongest": 13, "kinetic_energy_and_motion": "O 97%; stretches Y–O and Sc–O"}, {"frequency_cm-1": 636, "symmetry": "A", "area_percent_of_strongest": "<1", "kinetic_energy_and_motion": "O 100%; stretches Y–O and Sc–O"}], "optical_modes_by_where_symmetry_allows_them": {"Raman and infrared": "9A + 9E"}, "mean_electronic_permittivity": 5.17}, "ground_state": {"method": "r²SCAN", "program": "dft", "energy_above_hull_meV_per_atom": 65, "magnetic_order": "none"}, "notes_on_the_results": {"notes": ["The line at 142 cm⁻¹ is 82% as strong as the strongest, so a small error could make them change places.", "For the three strongest lines, the sites with at least 15% of the kinetic energy are: Bi1 (45%) and Bi2 (43%) in the E line at 76 cm⁻¹; Y (24%), Bi2 (20%), Bi1 (18%) and O1 (16%) in the E line at 142 cm⁻¹; O1 (26%), O2 (22%), Bi1 (21%) and Y (17%) in the A line at 155 cm⁻¹. An element's sites are numbered in the structure's order.", "The remaining notes are on the crystal's structure and ground state.", "Without spin–orbit coupling, a wide gap in r²SCAN of an oxide of Bi is typically within about 10% of the measured edge of absorption."]}, "run_times": {"this_property": ["r²SCAN DFPT Γ-point phonons, permittivity and Born charges with their ground state (10 atoms, 4×4×4 k-mesh, further k-points of its own for the field's response): 18 s on 16 vCPUs (AMD EPYC).", "r²SCAN DFPT Raman tensors and χ⁽²⁾ with their ground state (10 atoms, 3×3×3 k-mesh, 4×4×4 k-mesh for the density and further k-points of its own for the field's response): 27 s on 16 vCPUs (AMD EPYC).", "Together these used 12 vCPU-minutes."]}}